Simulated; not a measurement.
{"formula": "Sr3TeO6", "space_group": "R-3", "property": "relaxed structure and formation energy", "method": {"name": "r²SCAN", "program": "dft", "known_error": "On oxides and halides in our tests, it missed measured formation enthalpies by 0.07 eV per atom and volumes by 1% on average. Its competing phases and elements may have used any of our builds. Put on one zero, their energies agreed within 0.13 meV per atom in nine of ten, but about one magnetic run in fifty ended in another state."}, "notes": ["A learned potential took the relaxation's first steps, and DFT finished it. No distortion of lower symmetry was looked for, except any that an order of spins or orbitals brings, so the crystal may be unstable against one.", "The values with spin–orbit coupling rest on a further run, with no atom moved. All the others leave it out.", "The hull is built from a list of measured and predicted phases of these elements, in the same method. Most of those were relaxed by a learned potential and then loosely by DFT, which in a few left the potential's cell as it was.", "A label such as Te1 counts that element's sites, in the structure's order.", "The formation energy is relative to fcc Sr (ferromagnetic in r²SCAN, unlike the real metal; the moments lower that metal by about 8 meV per Sr atom), trigonal Te and O₂ molecules.", "The gap in r²SCAN is typically 20 to 30% too narrow, by our tests."], "values": {"formation_energy_eV_per_atom": -2.521, "energy_above_hull_meV_per_atom": 37, "cohesive_energy_eV_per_atom": 4.99, "band_gap_eV": 3.45, "gap_is_direct": false, "least_direct_gap_eV": 3.6, "density_g_per_cm3": 4.98, "volume_Å3_per_atom": 16.23, "magnetic_order": "none", "formation_energy_with_spin_orbit_eV_per_atom": -2.514, "band_gap_with_spin_orbit_eV": 3.46, "least_direct_gap_with_spin_orbit_eV": 3.6, "dimensions_of_bonding": 3, "is_polar": false, "nearest_neighbours_Å": {"Te–O": 1.94, "Sr–O": 2.45}, "neighbours": {"Sr": "6 O at 2.45 to 2.63 Å", "Te1": "6 O at 1.94 Å [TeO₆ octahedron]", "Te2": "6 O at 1.95 Å [TeO₆ octahedron]", "O1": "1 Te at 1.94 Å and 3 Sr (1 at 2.46, 1 at 2.51 and 1 at 2.53 Å)", "O2": "1 Te at 1.95 Å and 3 Sr (1 at 2.45, 1 at 2.52 and 1 at 2.63 Å)"}, "shortest_distances_of_other_pairs_Å": {"Sr–Sr": 3.62}, "lowest_mixture_of_other_formulas": [{"formula": "Sr3Te2O9", "space_group": "P6_3/mmc", "share_of_atoms": 0.7, "formation_energy_eV_per_atom": -2.113, "structure_is_by_analogy": true}, {"formula": "SrO", "space_group": "Fm-3m", "share_of_atoms": 0.3, "formation_energy_eV_per_atom": -2.976, "structure_is_from": "the Materials Project"}], "energy_above_that_mixture_meV_per_atom": -149}, "measured": ["Measured on Sr3TeO6 (P-1): volume 14.36 Å³/atom (296 K, diffraction)."], "structure": {"cell": {"a": 9.868, "c": 11.546}, "sites": [["Sr", "18f", 0.0375, 0.2689, 0.2088], ["Te", "3a", 0, 0, 0], ["Te", "3b", 0, 0, 0.5], ["O", "18f", 0.0251, 0.1705, 0.9012], ["O", "18f", 0.0264, 0.1769, 0.4072]], "relaxed_in": "r²SCAN", "before_relaxation": {"source": "a calculated one from the Alexandria database", "space_group": "R-3", "cell": {"a": 9.957, "c": 11.684}, "sites": [["Sr", "18f", 0.0371, 0.2678, 0.2092], ["Te", "3a", 0, 0, 0], ["Te", "3b", 0, 0, 0.5], ["O", "18f", 0.0254, 0.1712, 0.9006], ["O", "18f", 0.0278, 0.1785, 0.4074]]}}, "notes_on_the_results": {"notes": ["Through its 6 O, Sr shares edges with 4 Sr and 2 Te, and corners with 4 Sr (Sr–O–Sr 109 to 117°) and 2 Te. Through its 6 O, each Te shares edges with 6 Sr, and corners with 6 Sr.", "The crystal lies 37 meV per atom above another structure of this formula, a measured one (COD 8104520) in space group P-1. That structure has a formation energy of −2.558 eV per atom and 14.5 Å³ per atom, and is listed with 80 atoms in its primitive cell. On its own mesh of k-points, that structure's gap is 4.1 eV in r²SCAN.", "No moments survive from a start with parallel spins.", "The band gap is indirect, from the zone-boundary point k = (0.5, 0.5, 0) to Γ. The least direct gap lies at Γ. Here k is in the reciprocal axes of the conventional cell."]}, "run_times": {"relaxation_and_ground_state": ["The learned potential PET-MAD, first guess at the structure, which DFT may not use (20 atoms): 13 s on 4 vCPUs (AMD EPYC).", "r²SCAN single point, 2 runs (20 atoms): 5 s (3×3×3 k-mesh) and 7 s (32 k-points, spin-polarised) on 4 vCPUs (AMD EPYC).", "r²SCAN single point (20 atoms, 128 k-points): 7 s on 16 vCPUs (Intel Xeon).", "r²SCAN relaxation (20 atoms, 32 k-points, 4 steps): 11 s on 16 vCPUs (Intel Xeon).", "r²SCAN single point with band energies, 2 runs (20 atoms, 32 k-points): 9 s (bands at 31 k-points) and 13 s (bands at 55 k-points) on 16 vCPUs (Intel Xeon).", "r²SCAN+SOC single point with band energies (20 atoms, 3×3×3 k-mesh, bands at 9 k-points): 18 s on 16 vCPUs (Intel Xeon).", "Together these used 17 vCPU-minutes."]}}